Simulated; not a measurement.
{"property": "adsorption energy", "adsorbate": "OH", "adsorbate_name": "hydroxyl radical", "adsorbate_formula": "HO", "surface": "bare Cu(111)", "series": ["Adsorption of OHx on bare Cu(111), changing the number of H", "Adsorption of the radicals CH3, NH2, OH and F on bare Cu(111), changing the element", "Adsorption of OH on the close-packed faces of bare metals, changing the metal", "Adsorption of OH on bare Cu, changing the face", "Adsorption of OH on the metals, nitrides and oxides that meet in selective deposition, changing the surface"], "definition": "The energy of the slab with one adsorbate, less those of the relaxed clean slab and the free adsorbate, so that a negative one means binding. It has no zero-point, thermal or spin–orbit term.", "method": "Plane-wave PAW DFT, with a dipole correction and Gaussian smearing of 0.2 eV, extrapolated to none. r²SCAN+rVV10 relaxed the slabs at a cutoff of 570 eV with a shifted 2×2 mesh, and their energies are single points with a shifted 4×4 mesh. rev-vdW-DF2, vdW-DF2 and RPBE each relaxed the lowest structure and its references again, with no search of its own (so a looser form may be lower in it) and with the slab scaled to its own lattice, at 510 eV (570 for vdW-DF2). The free adsorbate is in a box, at Γ with 0.01 eV of smearing. The DFT code's cutoffs are the middle of a smooth edge, and its single points have its search for lower electronic states. The slab's runs have no spin, and that with the adsorbate was tested for a magnetic state.", "slab": "The slab was cut from the bulk crystal, with 4 atomic layers. The lowest 2 are held at the bulk's places. Its cell has 64 Cu, and one adsorbate on one side, which is 1.14 per nm².", "search": "The learned potential PET-MAD with D3 and another learned potential proposed poses from 208 starts and 24 further moves. DFT took a few steps in 7 trials, and went on to relax 2. The search was for the whole molecule, and didn't look for its reactions, whose products may lie much lower. Starts were put in contact, so a barrier may lie between the gas and a structure here.", "known_errors": "Against 21 measured energies of atoms, CH₃, CO and NO on late transition metals, most at a higher coverage than ours, r²SCAN+rVV10 failed our check. It missed them by 0.55 eV on average (23% of their mean), always binding too strongly, and changes between like cases by 0.14 eV (38%). The other methods' errors in the energies were 20% in rev-vdW-DF2, 8% in vdW-DF2 and 8% in RPBE. For CO and NO alone r²SCAN+rVV10's error was 51%, and it put CO on another site on 4 of 5 metals where it is measured on top. Against the RPA on its own structures, on Cu, Ru, Mo and TiN, r²SCAN+rVV10 bound molecules more strongly by 0.42 eV on average (44%, in 38 cases), and atoms and radicals by 0.45 eV (12%, in 17). rev-vdW-DF2 did so by 21% and 13%. In 70 random cases, two searches that were at least as thorough as this one differed by over 0.05 eV in five (by up to 1.2 eV, or about 50%), and in a sixth only one of them found a minimum with the molecule whole. So a lower structure is missed in a few per cent or more. In 25 cases, 1.3 to 2 times the area moved the energy by 0.02 eV on average (1%), and 0.19 at most. On ten metallic faces two more held layers moved CO's and O's energies by 0.06 eV on average (2%), and by 0.13 at most.", "adsorption_energy_eV": {"r²SCAN+rVV10": -3.21, "rev-vdW-DF2": -3.18, "vdW-DF2": -2.9, "RPBE": -2.63}, "agreement": "The 4 functionals agree on the sign. They span 0.58 eV, or 18% of r²SCAN+rVV10's value.", "in_r²SCAN+rVV10": {"geometry": {"about": "A bond here is a distance within 0.4 Å of the sum of two covalent radii, or 0.3 Å with H.", "binding": "Its O is bonded to 3 Cu of the surface, in a hollow with no atom of the next layer beneath it.", "bonds_to_the_surface": {"adsorbate O to surface Cu": {"ang": [2.0, 2.0, 2.01], "bond_index_ICOBI": [0.17, 0.17, 0.17]}}, "height_of_its_lowest_O_over_the_outermost_Cu_ang": 1.33, "its_most_changed_bonds_free_and_adsorbed_ang": {"O–H": [[0.973, 0.962]]}, "largest_move_in_the_slab_but_for_H_ang": {"Cu": 0.11}, "shortest_distance_to_its_periodic_images_ang": 10.07}, "parts_of_the_energy_eV": {"straining_the_slab": 0.14, "straining_the_adsorbate": 0.01, "joining_the_two_in_those_shapes": -3.36}, "rVV10's_term_within_the_whole_eV": -0.13, "bader_charges_e": {"net_on_the_adsorbate's_atoms": -0.61, "at_its_closest_bonds_before_and_after": {"adsorbate O": [-0.56, -1.21], "surface Cu": [-0.03, 0.2]}}, "dipole_of_the_free_adsorbate_debye": 1.64, "work_function_clean_and_covered_eV": [4.93, 4.45], "d_band_centre_of_the_clean_site_from_the_fermi_level_eV": {"Cu": -2.6}, "moments_muB": {"free_adsorbate": 1.0, "clean_slab": 0.0, "slab_with_the_adsorbate": 0.0, "of_which_on_the_adsorbate_by_hirshfeld": 0.0}, "vibrations": {"about": "Harmonic and unscaled. The slab is fixed but for atoms bonded to the adsorbate (unless 6.5 or more times as heavy as their partner), so some modes are partly the slab's. The zero-point change is with all of it fixed. The adsorbed list has only modes with over 12% of their kinetic energy on the adsorbate. Modes against the surface are rough, and those under 100 cm⁻¹ aren't listed.", "free_per_cm": [3716], "adsorbed_per_cm": [3796, 507, 496, 425, 287, 276, 177, 141, 141], "change_of_zero_point_energy_on_adsorption_eV": 0.12}, "other_relaxed_structures": [{"binding": "Its O is bonded to 3 Cu of the surface, in a hollow with an atom of the next layer beneath it.", "closest_bonds": ["adsorbate O to surface Cu, 2.01 Å", "adsorbate O to surface Cu, 2.01 Å"], "energy_from_the_same_zero_eV": -3.15}], "structure": {"about": "In Å, from the slab's nearest atom, with z along the outward normal.", "cell_ang": [[10.07, 0.0, 0.0], [-5.035, 8.721, 0.0], [0.0, 0.0, 23.0]], "adsorbate": ["O -1.33 -0.78 1.27", "H -1.31 -0.79 2.24"], "nearest_atoms_of_the_slab": ["Cu 0.00 0.00 0.00", "Cu -1.34 -2.32 0.00", "Cu -2.67 0.00 0.00", "Cu 1.22 -2.25 -0.08", "Cu -1.33 2.17 -0.08", "Cu -3.89 -2.25 -0.08", "Cu -1.33 0.66 -2.06", "Cu -2.58 -1.50 -2.06", "Cu -0.08 -1.50 -2.06", "Cu -0.07 -4.43 -0.06"]}}, "as_the_other_functionals_relaxed_it": {"rev-vdW-DF2": {"lattice_longer_by_percent": 1.3, "bond_from_its_O_to_Cu_ang": 2.02}, "vdW-DF2": {"lattice_longer_by_percent": 5.4, "bond_from_its_O_to_Cu_ang": 2.08}, "RPBE": {"lattice_longer_by_percent": 3.2, "bond_from_its_O_to_Cu_ang": 2.06}}, "orbital_levels_from_the_vacuum_eV": {"about": "An empty level within 1.2 eV of the vacuum is left out.", "r²SCAN+rVV10": {"free_adsorbate": {"highest_filled": -7.69, "lowest_empty": -5.34}}}, "runs_below": "They are those on the slab with its adsorbate, and any that ran out of memory. The references' had like inputs, and are left out with their warnings. The first steps were stopped after six on purpose, which the DFT code can call a failure.", "run_times": ["relaxations with a learned potential, and not DFT (66 atoms): 14 s on one shared H100.", "search for poses with the learned potential PET-MAD-S 1.6.0 and D3 (66 atoms): 426 s on 16 vCPUs (AMD EPYC).", "r²SCAN+rVV10 first steps from several poses in the DFT code, 2 runs (66 atoms): 550 to 577 s each on 8 vCPUs (AMD EPYC).", "r²SCAN+rVV10 forces at displaced structures, for vibrations, in the DFT code (66 atoms): 1,633 s on 8 vCPUs (AMD EPYC).", "r²SCAN+rVV10 single point (66 atoms): 956 s on 16 vCPUs (AMD EPYC).", "r²SCAN+rVV10 single point (66 atoms): 478 s on 8 vCPUs (AMD EPYC).", "rev-vdW-DF2 relaxation (66 atoms): 92 s on 8 vCPUs (AMD EPYC).", "rev-vdW-DF2 single point (66 atoms): 129 s on 8 vCPUs (AMD EPYC).", "vdW-DF2 relaxation (66 atoms): 143 s on 8 vCPUs (AMD EPYC).", "vdW-DF2 single point (66 atoms): 89 s on 16 vCPUs (AMD EPYC).", "RPBE relaxation (66 atoms): 128 s on 8 vCPUs (AMD EPYC).", "RPBE single point (66 atoms): 51 s on 16 vCPUs (AMD EPYC)."]}